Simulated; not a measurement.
{"formula": "Nb6VAl", "space_group": "Cmmm", "property": "magnetocrystalline anisotropy and orbital moments", "method": {"name": "r²SCAN with spin–orbit coupling, in the projected form, by second variation, summed by tetrahedra", "program": "dft", "known_error": "On 20 ferromagnetic metals in our tests, given their measured structures and orders, it had the measured easy direction for 16 and the anisotropy constant within a factor of two for 10, but another order can reverse its sign. r²SCAN has no unique form for spins that can tilt. On 60 random magnets with small cells, in the DFT code but with smearing, older PAW data and coarser k-meshes, the spin–orbit part in its multicollinear form, which we trust less, differed from the projected form's by a median of 21%, and had the other sign for 6. In the projected form, second variation came within 10% of self-consistent runs for 56 of the 58 of those that had both."}, "notes": ["The anisotropy is for 0 K, and includes the dipolar energy. We haven't tested the orbital moments against measurements.", "The remaining notes are on the crystal's structure and ground state.", "r²SCAN can give a metal moments that are too large, or that the real one lacks, and can choose the wrong order."], "values": {"anisotropy_constant_MJ_per_m3": 0.16, "anisotropy_energy_meV_per_magnetic_atom": 0.14, "easy_axis": "b", "hard_axis": "c", "direction_is_clear_of_the_k_point_error": true, "spin_magnetisation_T": 0.11, "orbital_moments_μB": {"spins along b": {"V": -0.041}, "spins along a": {"V": -0.044}}}, "structure": {"cell": {"a": 6.617, "b": 9.131, "c": 4.566}, "sites": [["Nb", "4e", 0.25, 0.25, 0], ["Nb", "4h", 0.2309, 0, 0.5], ["Nb", "4j", 0, 0.2584, 0.5], ["V", "2a", 0, 0, 0], ["Al", "2b", 0.5, 0, 0]], "relaxed_in": "r²SCAN", "starting_structure": "a calculated one from the Alexandria database"}, "ground_state": {"method": "r²SCAN", "program": "dft", "energy_above_hull_meV_per_atom": 68, "magnetic_order": "ferromagnetic"}, "notes_on_the_results": {"notes": ["Spin–orbit coupling is added to the collinear state by second variation. In r²SCAN the spin moments within atomic spheres are V 1.06 μB.", "The easiest direction is b. Spins along a cost 0.138 meV per magnetic atom more, and along c, the hardest, 0.219. The barrier between the first two is K = 0.161 MJ/m³, to within about 0.017 from the k-points and how they are summed.", "In meV per magnetic atom, the energy along a less that along b is made of +0.117 from spin–orbit coupling in second variation with smearing, +0.021 from removing the smearing and +0.000 from the dipolar fields between the atoms (without a sample's shape). Half the change in each element's spin–orbit energy is Nb +0.116, V +0.000, Al −0.001. That splits what two elements cause together equally between them, and would add up to the first part if second order were exact.", "Orbital moments are means over a site's atoms, projected on orthogonalised (Löwdin) atomic orbitals, in second variation, and positive where parallel to the atom's spin.", "The anisotropy field 2|K|/M would be 3.73 T and the hardness 4.15, but no field, magnetic hardness or energy product is given as a value where μ₀M is under 0.2 T.", "The dipolar part is summed over the spin density of the run without spin–orbit coupling. It leaves out each atom's field on itself, taking an atom to be all the points that lie nearest to it.", "In its projected form, r²SCAN sees the spin density only along the direction that is being tested, so a tilt of the spins away from that direction has no exchange field.", "The finest k-mesh has 2,304 points. The directions' energies are summed on it by tetrahedra, which have no smearing but converge more slowly with the k-mesh. The density, the spin and orbital moments and the elements' shares have a Gaussian smearing of 0.1 eV. The PAW data and the cutoff, of 429 eV, are the defaults of the DFT code."]}, "run_times": {"this_property": ["r²SCAN single point (8 atoms, 288 k-points, spin-polarised): 31 s on 4 vCPUs (Intel Xeon).", "NumPy and SciPy, dipolar sum over the spin density: 3 s on 4 vCPUs (Intel Xeon).", "r²SCAN single point with force-theorem magnetic anisotropy, continued from the converged state (8 atoms, 288 k-points, 2,304-point k-mesh for the non-self-consistent bands, spin-polarised): 2.6 min on 4 vCPUs (Intel Xeon).", "Together these used 13 vCPU-minutes."]}}